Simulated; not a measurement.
{"formula": "AuSO4", "space_group": "C2/c", "property": "altermagnetism and spin splitting", "method": {"name": "r²SCAN", "program": "dft", "known_error": "Its classing of a given order agreed with a second analysis for all 137 antiferromagnets in our tests, and r²SCAN overstated the largest splitting by 40% in the one metal that we set against photoemission (Yang et al., arXiv:2405.12575)."}, "notes": ["The remaining notes are on the crystal's structure and ground state.", "r²SCAN can choose the wrong magnetic order, or give one to a crystal that really has none."], "caution": "The crystal's structure or ground state is in some doubt; see the notes after the results.", "values": {"is_altermagnet": true, "largest_spin_moment_within_a_sphere_μB": 0.53, "wave_type": "d", "mean_splitting_in_the_top_1_eV_of_filled_states_eV": 0.039, "mean_splitting_in_the_bottom_1_eV_of_empty_states_eV": 0.017, "largest_splitting_in_those_filled_states_eV": 0.125, "is_clearly_below_other_sorts_of_order": true, "best_other_order_less_best_altermagnet_meV_per_magnetic_atom": 1.6}, "structure": {"cell": {"a": 8.063, "b": 5.197, "c": 8.284, "beta": 96.78}, "sites": [["Au", "4c", 0.25, 0.25, 0], ["S", "4e", 0, 0.0833, 0.25], ["O", "8f", 0.013, 0.2443, 0.104], ["O", "8f", 0.1534, 0.0779, 0.7755]], "relaxed_in": "r²SCAN", "starting_structure": "a calculated one from the Alexandria database"}, "ground_state": {"method": "r²SCAN", "program": "dft", "energy_above_hull_meV_per_atom": 68, "magnetic_order": "antiferromagnetic"}, "notes_on_the_results": {"notes": ["In the calculated order, spins are parallel out to 4.80 Å, and opposed in all of the Au–Au pairs at 4.89 Å and in none at 5.20 Å. The real crystal's pattern can be another.", "It is an altermagnet, of d-wave type. No translation or inversion takes one spin's atoms to the other's, but a twofold rotation does. So the two spins' bands are split, with a sign that changes across two surfaces through Γ. Of the orders that were searched, the best that isn't an altermagnet lies 1.6 meV per Au higher. That compares the best order of each sort on the structure and k-points of the search's rougher runs, and so leaves out what each gains by relaxing. An order that alternates from cell to cell is no altermagnet. For each of the 5 distinct ways to double the cell, the one that is most like this order was also run, with no atom moved from this order's own relaxed structure. The lowest of those, which alternates across the (1 1 −1) planes, lies 1.9 meV per Au higher. The energy that is given for the best other order counts the lowest of the doubled cells too.", "The splittings leave out spin–orbit coupling, and are between each band and the same band of the other spin at its k-point. A mean splitting is over a mesh of 1,009 k-points that is skewed to keep off the planes where symmetry allows no splitting. The largest splitting found in the top 1 eV of the filled states is 0.12 eV, between −0.13 and 0.00 eV from the valence top, at a point near k = (0.61, 0.38, −0.13). Bands are paired in order of energy, which understates a splitting where they cross. Here k is in the reciprocal axes of the conventional cell. Spin–orbit coupling can quench or turn the moments of Au, so the real order is unsure.", "The remaining notes are on the crystal's structure and ground state.", "The crystal lies 68 meV per atom above another structure of this formula, a measured one (COD 1510264) in space group Pbca.", "Without a U, the gap in r²SCAN of a compound with moments on an open d shell can be several times too narrow."]}, "run_times": {"this_property": ["r²SCAN single point with band energies (12 atoms, 256 k-points, bands at 504 k-points, spin-polarised): 33 s on 16 vCPUs (Intel Xeon).", "r²SCAN single point, 6 runs (spin-polarised): from 15 s to 35 s (both of those: 24 atoms, 64 k-points) on 16 vCPUs (Intel Xeon), summing to 2.2 min.", "Together these used 44 vCPU-minutes."]}}